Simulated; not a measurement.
{"film": "amorphous InGaZnO₄ of low density (5.24 g/cm³)", "defect": "one N in place of an O", "series": "N atoms in place of O in amorphous InGaZnO₄ of low density (5.24 g/cm³), from site to site", "method": "Plane-wave PAW DFT in our DFT code, at the one k-point (¼, ¼, ¼) and at the film's own fixed lattice. r²SCAN found the structures, with the middle of a smooth cutoff at 330 eV in the searches and then at 540 eV. HSE06, DD-PBE0 and HISS are single points at those structures, at 510 eV. DD-PBE0 has 1/ε∞ = 0.307 of exact exchange, by the film's calculated ε∞, and HISS is a double range-separated hybrid. An even number of electrons was relaxed without spin, and then tested for a lower magnetic state in r²SCAN, but not in the hybrids. \"HSE06, relaxed\" is no single point, but has each structure converged again in HSE06. At each charge DFT relaxed starting structures about the site. Where a first round of those gave a form of the wanted sort, with an even number of electrons, a learned potential proposed more. The lowest form of that sort was taken, which needn't be the lowest in the cell. Where hops were searched, it then settled, step by step, into any lower minimum that it reaches with its charge kept, either over less than 0.2 eV or, if that minimum is no hop away, by a way no higher than its lowest hop. The film wasn't annealed about it. At −1 it's the ion N³⁻ at the chosen O's site, or within 2.5 Å of it. At 0 that N has one hole, and at +1 it's bonded to a neighbouring O, wherever the two then lie. A lone N with two holes, or one that is bonded to several O, wasn't searched. A single hole counts as trapped if two atoms have at least 0.45 of its spin in r²SCAN, by Hirshfeld's moments. r²SCAN tends to spread a hole, and to distort the film too little about it. It may find none where a hybrid would, and the hybrids' single points may bind one too weakly. That, or a missed form, would make the correlation energy U too low. A formation energy has the Fermi level at the same method's conduction edge, counts N from ½N₂ and O from ½O₂ at rest, and has Kumagai and Oba's correction for a charge's images. A level (q/q′) is the Fermi level at which those charges' lowest forms tie. Unless they say otherwise, levels are counted from the same method's conduction edge in the perfect cell, with its atoms at rest, so a positive one is in the band. The valence edge is that cell's highest filled level, and a level under it means that the holes would rather be in the band. Two charges' forms may lie at different places, and what is calculated from both then includes the energy of that move. The edges are from a 2×2×2 mesh through Γ. Electrons that spread over more than a quarter of the atoms are the band's, and give no value. Atoms' charges and spins, lengths and harmonic wavenumbers are r²SCAN's, the last with all but the defect's own atoms held. A free energy adds the ideal gases, those atoms' modes and an O₂'s spin states, less the chosen O's three modes for each O of the film that those atoms include or replace, and no other change in the film's vibrations or edges. To see whether the glass itself had relaxed, each of r²SCAN's forms was undone and relaxed, which can miss a gain. A form one hop away wasn't, and may include one. It's the end of a hop that was recorded, and others may end lower. In, Ga and Zn count as bonded to O, F or N within 2.65, 2.35 and 2.5 Å, and to Cl within 0.35 more. Two anions are bonded within 2.1 Å, or 2.3 with Cl. A metal's count of O leaves out an added O₂. Its bond to O is broken or made if it passes that length by 0.15 Å on both sides. Coordinates are in Å from the middle of the defect's anions, or from the O that has most of a lone hole, as are a form's distances to the chosen site and to other forms. The film's change leaves out any atom that is added or taken out, with its bonds.", "film's_making": "The film is modelled by 8 cubic, periodic and stoichiometric cells of 168 atoms, with no surface and no hydrogen of their own. A learned potential cooled each from a melt, at 10 K/ps from 1,900 to 700 K, in a swollen box that it then released, which left it less dense, with wider voids. r²SCAN relaxed the cells to zero pressure, though a cube keeps a shear stress of about 1 GPa, and aged them: it put a vacancy (neutral, and +2) or a proton at each O, or a hydride beside each metal atom, relaxed, undid that and relaxed again, and kept any form that was over 0.04 eV lower with no O–O or metal–metal bond. A wider search can still find lower ones. A sputtered or ALD film isn't made so, and its structure may differ.", "known_errors": "At 30 sites of ten such defects in three compositions, r²SCAN's search was repeated with up to twice the starts and other random shakes. Of their 55 forms, 51 kept their energy within 0.05 eV. The other four differed by 0.3 to 0.5 eV (20 to 35% of r²SCAN's mean gap), two each way, so a search can miss a lower form. In cells four times as large, relaxed again in r²SCAN at the lower cutoff and with no new search, 55 formation energies moved by 0.13 eV, and 39 levels by 0.12 (root mean squares; both about 9% of that gap). Those of charged added O, of two holes and of two trapped electrons moved by up to 0.5. At the same structures, 16 r²SCAN levels differed in VASP by 0.04 eV, and 47 formation energies by 0.08 (root mean squares; 3 and 6% of that gap). From each method's conduction edge, 27 two-electron levels of added O, and of N, F or Cl in an O's place, lay on average 0.60 eV higher in r²SCAN than in the RPA with G₀W₀'s edge, and 0.42 higher in HSE06 (20 and 14% of G₀W₀'s gap). DD-PBE0's and HISS's differed from the RPA's by 2 and 4% of it (root mean squares).", "lab_check": "No energy or level of this defect in an amorphous film was compared with a measurement, so those and their trends with composition are unchecked. In crystals, the enthalpies of making Zn₃N₂, GaN and InN from their metals' oxides and N₂, with O₂ given off, were compared with measured ones, at 298 K and with r²SCAN's harmonic modes. HSE06's were 8% too low (0.39 eV for each N; a root mean square), which misses our bar of 0.2 eV, DD-PBE0's 8%, r²SCAN's 6% and HISS's 3%. HSE06's changes between metals were off by 22% of the measured changes, within our bar of 50%. In crystalline ZnO, the (0/−1) level's depth under the conduction edge was compared with a measured optical threshold. HSE06's was 45% too shallow (0.95 eV), which misses our bar of 0.3 eV, r²SCAN's 72%, DD-PBE0's 30% and HISS's 27%, though a threshold can overstate a level's depth. There HSE06 puts most of the neutral form's hole on N, as is observed. The level's change between oxides is unchecked. HSE06's gap of amorphous InGaZnO₄ is 21% under measured ones, and DD-PBE0's and HISS's are 8 to 9% over.", "cell": {"atoms": "In24 Ga24 Zn24 O96", "side_Å": 13.49, "film's_density_g/cm³": 5.24}, "site": "cell 6, site 159 (In2Ga), an O that was chosen at random, apart from its cell's others", "that_O_in_the_perfect_film": {"its_metals_(and_how_many_O_each_has)": "Ga at 1.82 Å (4 O), In at 2.15 Å (6 O), In at 2.19 Å (5 O)", "Bader_charge_e": -1.3, "electron's_potential_energy_over_the_mean_at_O_eV": 0.5, "atoms_within_3.5_Å_of_it_xyz": "O 0.00 0.00 0.00; Ga -1.28 -1.22 0.45; In 1.87 0.15 1.05; In 0.96 -0.37 -1.93; O 2.20 1.22 -0.91; O 2.24 -1.76 0.17; O -2.40 -1.45 -0.98; O -0.47 -2.88 0.75; O -1.97 -0.95 2.14; O 0.29 -2.39 -1.97; O 1.04 -0.09 3.00; O -0.34 0.76 -3.07; Ga 1.00 -3.04 -0.42; O 1.68 2.38 1.53; In 1.34 3.14 -0.47"}, "cell's_gap_eV": {"r²SCAN": 1.4, "HSE06": 2.55, "DD-PBE0": 3.81, "HISS": 3.44, "HSE06, relaxed": 2.63}, "calculated_static_permittivity_in_the_correction": 10.0, "charges": [{"charge": "+1", "starting_structures": "33", "it_is": "N bonded to an O", "bonds": ["O–N at 1.564 Å"], "its_anions": [{"atom": "O", "its_metals_(and_how_many_O_each_has)": "Ga at 1.92 Å (4 O), In at 2.49 Å (5 O)", "Bader_charge_e": -0.93}, {"atom": "N", "its_metals_(and_how_many_O_each_has)": "Ga at 1.95 Å (3 O), In at 2.11 Å (5 O), In at 2.16 Å (4 O)", "Bader_charge_e": -0.93}], "from_the_chosen_site_Å": 1.75, "film's_change": {"furthest_move": "O by 0.58 Å", "move_over_0.5_Å": "1 O"}, "atoms_within_3.5_Å_xyz": "O 0.55 -0.55 0.07; N -0.55 0.55 -0.07; In 0.82 1.74 1.01; Ga -0.40 -2.04 -0.68; In -0.20 0.76 -2.19; Ga -2.33 -0.14 0.35; O -1.86 -1.94 0.53; O -0.93 -1.31 -2.25; O 1.08 2.66 -0.97; O -0.04 1.37 2.94; In 3.23 -0.50 0.31; O 2.86 1.38 1.38; O 0.64 -3.42 -0.19", "its_own_atoms'_wavenumbers_cm⁻¹": [735, 688, 556, 478, 251, 209], "formation_energy_eV": {"r²SCAN": 6.12, "HSE06": 6.21, "DD-PBE0": 6.84, "HISS": 6.93, "HSE06, relaxed": 6.24}, "of_which_the_images'_correction_in_r²SCAN_eV": 0.15, "to_add_for_a_free_energy_eV": {"against": "1 bar of N₂ and 0.2 bar of O₂"}}, {"charge": "0", "starting_structures": "6, of which 1 shared their charge with a band, or had no bond to hold it", "its_anions": [{"atom": "N", "its_metals_(and_how_many_O_each_has)": "Ga at 1.88 Å (3 O), In at 2.17 Å (5 O), In at 2.19 Å (4 O)", "Bader_charge_e": -1.15, "spin": 0.79}], "atoms_with_at_least_0.1_of_the_hole's_spin": [{"atom": "N", "its_metals_(and_how_many_O_each_has)": "Ga at 1.88 Å (3 O), In at 2.17 Å (5 O), In at 2.19 Å (4 O)", "Bader_charge_e": -1.15, "spin": 0.79, "is_the_defect's_own_atom": true}], "from_the_chosen_site_Å": 0.12, "film's_change": {"furthest_move": "O by 0.11 Å"}, "atoms_within_3.5_Å_xyz": "N 0.00 0.00 0.00; Ga -1.39 -1.18 0.47; In 1.86 0.30 1.07; In 0.94 -0.29 -1.96; O 2.17 -1.65 0.18; O 2.21 1.37 -0.90; O -0.54 -2.82 0.75; O -2.51 -1.43 -0.96; O 0.25 -2.33 -1.99; O -2.03 -0.90 2.17; Ga 0.94 -2.95 -0.42; O 1.02 0.04 3.04; O -0.37 0.87 -3.09; O 1.65 2.52 1.56", "formation_energy_eV": {"r²SCAN": 4.75, "HSE06": 4.81, "DD-PBE0": 4.82, "HISS": 4.9, "HSE06, relaxed": 4.8}}, {"charge": "−1", "starting_structures": "25", "it_is": "a nitride ion", "its_anions": [{"atom": "N", "its_metals_(and_how_many_O_each_has)": "Ga at 1.85 Å (3 O), In at 2.12 Å (5 O), In at 2.14 Å (4 O)", "Bader_charge_e": -1.53}], "from_the_chosen_site_Å": 0.2, "film's_change": {"furthest_move": "O by 0.20 Å"}, "atoms_within_3.5_Å_xyz": "N 0.00 0.00 0.00; Ga -1.22 -1.30 0.47; In 1.83 -0.09 1.07; In 0.92 -0.53 -1.86; O 2.36 1.08 -0.85; O 2.26 -2.06 0.30; O -2.41 -1.70 -0.91; In 1.28 2.85 -0.41; O -0.49 -3.05 0.77; O -1.96 -1.20 2.21; O 1.70 2.21 1.62; O -0.29 0.53 -3.20; O 1.05 -0.32 3.10; O 0.31 -2.62 -1.98; Ga 0.97 -3.24 -0.39", "its_own_atoms'_wavenumbers_cm⁻¹": [708, 510, 381], "highest_filled_Kohn–Sham_level,_where_it's_over_the_valence_edge_and_lies_at_the_defect,_from_the_conduction_edge_eV": {"r²SCAN": -0.47, "HSE06": -1.29, "DD-PBE0": -2.45, "HISS": -1.99, "HSE06, relaxed": -1.35}, "formation_energy_eV": {"r²SCAN": 4.59, "HSE06": 4.39, "DD-PBE0": 3.94, "HISS": 4.33, "HSE06, relaxed": 4.33}, "of_which_the_images'_correction_in_r²SCAN_eV": 0.15, "to_add_for_a_free_energy_eV": {"against": "1 bar of N₂ and 0.2 bar of O₂", "100 °C": -0.06}}], "between_the_charges'_forms_in_r²SCAN_Å": {"+1 and 0": 1.6, "+1 and −1": 1.9, "0 and −1": 0.3}, "levels_from_the_conduction_edge_eV": {"(+1/−1)": {"r²SCAN": -0.76, "HSE06": -0.91, "DD-PBE0": -1.45, "HISS": -1.3, "HSE06, relaxed": -0.95}, "(+1/0)": {"r²SCAN": -1.36, "HSE06": -1.41, "DD-PBE0": -2.02, "HISS": -2.03, "HSE06, relaxed": -1.44}, "(0/−1)": {"r²SCAN": -0.16, "HSE06": -0.42, "DD-PBE0": -0.87, "HISS": -0.57, "HSE06, relaxed": -0.47}}, "those_levels_over_the_valence_edge_eV": {"(+1/−1)": {"r²SCAN": 0.64, "HSE06": 1.63, "DD-PBE0": 2.36, "HISS": 2.14, "HSE06, relaxed": 1.68}, "(+1/0)": {"r²SCAN": 0.04, "HSE06": 1.14, "DD-PBE0": 1.79, "HISS": 1.41, "HSE06, relaxed": 1.2}, "(0/−1)": {"r²SCAN": 1.24, "HSE06": 2.13, "DD-PBE0": 2.94, "HISS": 2.87, "HSE06, relaxed": 2.17}}, "correlation_energy_U,_the_second_electron's_level_less_the_first's_eV": {"r²SCAN": 1.2, "HSE06": 0.99, "DD-PBE0": 1.14, "HISS": 1.46, "HSE06, relaxed": 0.97}, "stablest_of_these_charges_at_the_conduction_edge,_before_any_hop": {"r²SCAN": "−1", "HSE06": "−1", "DD-PBE0": "−1", "HISS": "−1", "HSE06, relaxed": "−1"}, "those_methods_agree_on_it": true, "formation_energy_of_this_site's_bare_vacancy,_before_any_settling_elsewhere,_by_charge_eV": {"+2": {"r²SCAN": 4.51, "HSE06": 4.77, "DD-PBE0": 5.87, "HISS": 5.74, "HSE06, relaxed": 4.84}, "0": {"r²SCAN": 4.01, "HSE06": 3.86, "DD-PBE0": 4.0, "HISS": 4.37, "HSE06, relaxed": 3.83}}, "energy_of_filling_it_from_½N₂,_with_electrons_at_the_conduction_edge_eV": {"from charge 0 to −1": {"r²SCAN": 0.58, "HSE06": 0.52, "DD-PBE0": -0.06, "HISS": -0.04, "HSE06, relaxed": 0.5}, "from charge +2 to −1": {"r²SCAN": 0.08, "HSE06": -0.39, "DD-PBE0": -1.92, "HISS": -1.41, "HSE06, relaxed": -0.51}}, "note_on_the_runs": "A run of rough relaxations has up to four, with the time of all and the steps of the longest.", "run_times": ["rough r²SCAN relaxations of a search, in our DFT code, 25 runs (168 atoms): 88 to 1,806 s each on 4 vCPUs (AMD EPYC, Intel Xeon).", "relaxations with a learned potential, and not DFT, 2 runs (168 atoms): 7 s each on one shared H100.", "r²SCAN relaxation and single point, in our DFT code, 4 runs (168 atoms): 252 to 488 s each on 8 vCPUs (AMD EPYC, Intel Xeon).", "single points in HSE06, DD-PBE0, HISS, with the search for lower states, in our DFT code, 3 runs (168 atoms): 43 to 134 s each on one H100.", "HSE06 relaxation and single point, in our DFT code, 3 runs (168 atoms): 30 to 48 s each on one H100.", "r²SCAN force constants by finite differences, in our DFT code, 3 runs (168 atoms): 420 to 1,062 s each on 8 vCPUs (AMD EPYC, Intel Xeon).", "the molecule N₂ in each method, with its modes, in our DFT code (2 atoms): 323 s on 8 vCPUs (Intel Xeon).", "the molecule O₂ in each method, in our DFT code (2 atoms): 46 s on one H200.", "rough r²SCAN relaxations of a search, in our DFT code (168 atoms): 49 s on 8 vCPUs (AMD EPYC).", "single points in HSE06, DD-PBE0, HISS, with the search for lower states, in our DFT code (168 atoms): 39 s on one H200.", "HSE06 relaxation and single point, in our DFT code (168 atoms): 30 s on one H200.", "single points in r²SCAN, HSE06, DD-PBE0, HISS, with the search for lower states, in our DFT code (168 atoms): 127 s on one H200.", "single points in HSE06, with the search for lower states, in our DFT code (168 atoms): 37 s on one H200."]}